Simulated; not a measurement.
{"formula": "DyNi2P2", "space_group": "I4/mmm", "property": "relaxed structure and formation energy", "method": {"name": "r²SCAN", "program": "our DFT code", "known_error": "On compounds of trivalent lanthanides with 4f in the core in our tests, it missed measured volumes by 1.5% and five formation enthalpies by 0.1 eV per atom on average. Its competing phases and elements may have used one too. Put on one zero, their energies agreed within 0.13 meV per atom in nine of ten, but about one magnetic run in fifty ended in another state."}, "notes": ["A learned potential took the relaxation's first steps, and DFT finished it. No distortion of lower symmetry was looked for, except any that an order of spins or orbitals brings, so the crystal may be unstable against one.", "The hull is built from a list of measured and predicted phases of these elements, in the same method. Most of those were relaxed by a learned potential and then loosely by DFT, which in a few left the potential's cell as it was.", "The states at the Fermi level are averaged over about 0.1 eV.", "Our list of phases has no other structure of this formula, so none was compared.", "Dy is calculated as trivalent, with its 4f electrons held in the core, so their moment and levels are left out. Its PAW file is pslibrary's, regenerated with an added f projector that was set by agreement with VASP."], "structure": {"cell": {"a": 3.857, "c": 9.302}, "sites": [["Dy", "2a", 0, 0, 0], ["Ni", "4d", 0, 0.5, 0.25], ["P", "4e", 0, 0, 0.3759]], "relaxed_in": "r²SCAN", "before_relaxation": {"source": "a calculated one from the Materials Project", "space_group": "I4/mmm", "cell": {"a": 3.853, "c": 9.312}, "sites": [["Dy", "2a", 0, 0, 0], ["Ni", "4d", 0, 0.5, 0.25], ["P", "4e", 0, 0, 0.3765]]}}, "values": {"formation_energy_eV_per_atom": -1.102, "energy_above_hull_meV_per_atom": 0, "band_gap_eV": 0.0, "states_at_fermi_level_per_eV_per_atom": 0.3, "unenhanced_sommerfeld_coefficient_mJ_per_K2_per_mol_of_atoms": 0.71, "density_g_per_cm3": 8.2, "volume_Å3_per_atom": 13.84, "magnetic_order_without_4f_moments": "none", "dimensions_of_bonding": 3, "is_polar": false, "nearest_neighbours_Å": {"Ni–P": 2.26, "Dy–P": 2.96}, "neighbours": {"Dy": "8 P at 2.96 Å and 8 Ni at 3.02 Å [2 more P at 3.50 Å]", "Ni": "4 P at 2.26 Å, 4 Ni at 2.73 Å and 4 Dy at 3.02 Å [NiP₄ tetrahedron, angles 106 to 117°]", "P": "4 Ni at 2.26 Å, 1 P at 2.31 Å and 4 Dy at 2.96 Å"}, "shortest_distances_of_other_pairs_Å": {"Dy–Dy": 3.86}, "lowest_mixture_of_other_formulas": [{"formula": "Dy2Ni3P4", "space_group": "P-4m2", "share_of_atoms": 0.568, "formation_energy_eV_per_atom": -1.142, "structure_is_by_analogy": true}, {"formula": "Dy6Ni20P13", "space_group": "P-6", "share_of_atoms": 0.41, "formation_energy_eV_per_atom": -0.98, "structure_is_by_analogy": true}, {"formula": "DyP", "space_group": "Fm-3m", "share_of_atoms": 0.021, "formation_energy_eV_per_atom": -1.868, "structure_is_from": "the Materials Project"}], "energy_above_that_mixture_meV_per_atom": -11}, "measured": ["The measured magnetic order of its Dy atoms is antiferromagnetic, with k = (1/2, 0, 1/2), by neutron diffraction, on a powder, at low temperature (Reehuis et al., Journal of Alloys and Compounds, 1999). The calculation holds the 4f electrons of Dy in the core, and so leaves out their moments.", "The measured Néel temperature of its Dy atoms is 5 ± 0.4 K, by neutron diffraction, on a powder (Reehuis et al., Journal of Alloys and Compounds, 1999). The calculation holds the 4f electrons of Dy in the core, and so leaves out their moments.", "The measured direction of the moments of its Dy atoms is along c, by neutron diffraction, on a powder (Reehuis et al., Journal of Alloys and Compounds, 1999). The calculation holds the 4f electrons of Dy in the core, and so leaves out their moments.", "A real order can be non-collinear, or repeat over a longer distance than any of the few arrangements that are calculated."], "notes_on_the_results": {"notes": ["The formation energy is relative to hcp Dy (with weak ferromagnetic 5d moments in r²SCAN; another order or stacking of that metal may lie slightly lower), ferromagnetic fcc Ni and black P (measured enthalpies start from red P or else from white P, which lies higher).", "The relaxed crystal is itself among the listed phases, one from the Materials Project, and the Materials Project or the COD lists a sample in its space group.", "Formation energies here have false steps from one lanthanide to the next. The energy above the hull mostly cancels these steps. These calculations overstate the lanthanides' contraction. In our r²SCAN tests against measured cells, insulators' volumes were typically 2% too large with Pr or Nd and 1 to 2% too small with Dy to Tm, against 0.5% too large with Y, La or Lu.", "No lower state came from starting with parallel spins."]}, "run_times": {"relaxation_and_ground_state": ["The learned potential PET-OMat, first guess at the structure, which DFT may not use (5 atoms): 6 s on 4 vCPUs (AMD EPYC).", "Our DFT code, r²SCAN single point, 5 runs (5 atoms): from 5 s (512 k-points, light settings) to 10 s (1,600 k-points) on 4 vCPUs (AMD EPYC), summing to 36 s.", "Our DFT code, r²SCAN relaxation (5 atoms, 512 k-points, 5 steps): 10 s on 4 vCPUs (AMD EPYC).", "Our DFT code, r²SCAN relaxation (5 atoms, 1,600 k-points, 4 steps): 6 s on 16 vCPUs (AMD EPYC).", "Our DFT code, r²SCAN single point with band energies (5 atoms, 600 k-points, bands at 284 k-points): 9 s on 4 vCPUs (AMD EPYC).", "Together these used 5.7 vCPU-minutes."]}}